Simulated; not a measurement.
{"formula": "Na2TlBiI6", "space_group": "R3", "property": "relaxed structure and formation energy", "method": {"name": "r²SCAN+rVV10", "program": "dft"}, "notes": ["A learned potential took the relaxation's first steps, and DFT finished it. No distortion of lower symmetry was looked for, except any that an order of spins or orbitals brings, so the crystal may be unstable against one.", "The values with spin–orbit coupling rest on a further run, with no atom moved. All the others leave it out. In our tests on four compounds of Pb, formation energies lay 0.12 eV per atom below measured enthalpies on average without the coupling, and 0.03 below with it.", "The hull is built from a list of measured and predicted phases of these elements, in the same method. Most of those were relaxed by a learned potential and then loosely by DFT, which in a few left the potential's cell as it was.", "Without spin–orbit coupling, which lowers free atoms of Tl, Pb, Bi and Po, the cohesive energy is too high.", "A label such as Na1 counts that element's sites, in the structure's order.", "The formation energy is relative to bcc Na, hcp Tl, rhombohedral Bi and solid I₂.", "Our list of phases has no other structure of this formula, so none was compared.", "Without spin–orbit coupling, the gap in r²SCAN+rVV10 of a compound of Pb, Bi or Po can be far wider than the real one, as it is in PbTe and Bi₂Te₃.", "With spin–orbit coupling a gap in r²SCAN+rVV10 is usually too narrow, so it needn't be nearer the real one than the gap without."], "structure": {"cell": {"a": 7.982, "c": 22.12}, "sites": [["Na", "3a", 0, 0, 0], ["Na", "3a", 0, 0, 0.4859], ["Tl", "3a", 0, 0, 0.1836], ["Bi", "3a", 0, 0, 0.6709], ["I", "9b", 0.0033, 0.3423, 0.4135], ["I", "9b", 0.0122, 0.6268, 0.2514]], "relaxed_in": "r²SCAN+rVV10", "before_relaxation": {"source": "a calculated one from the Alexandria database", "space_group": "R3", "cell": {"a": 8.184, "c": 22.553}, "sites": [["Na", "3a", 0, 0, 0], ["Na", "3a", 0, 0, 0.4862], ["Tl", "3a", 0, 0, 0.1861], ["Bi", "3a", 0, 0, 0.6744], ["I", "9b", 0.004, 0.3493, 0.4157], ["I", "9b", 0.022, 0.6351, 0.2553]]}}, "values": {"formation_energy_eV_per_atom": -0.906, "energy_above_hull_meV_per_atom": 36, "cohesive_energy_eV_per_atom": 2.49, "band_gap_eV": 2.41, "gap_is_direct": false, "least_direct_gap_eV": 2.44, "density_g_per_cm3": 4.98, "volume_Å3_per_atom": 40.69, "magnetic_order": "none", "formation_energy_with_spin_orbit_eV_per_atom": -0.851, "band_gap_with_spin_orbit_eV": 1.37, "least_direct_gap_with_spin_orbit_eV": 1.37, "dimensions_of_bonding": 3, "is_polar": true, "nearest_neighbours_Å": {"Bi–I": 3.08, "Na–I": 3.15, "Tl–I": 3.38}, "neighbours": {"Na1": "6 I (3 at 3.15 and 3 at 3.19 Å) [NaI₆ octahedron, angles 84 to 95°]", "Na2": "6 I (3 at 3.16 and 3 at 3.26 Å) [NaI₆ octahedron, angles 80 to 97°]", "Tl": "6 I (3 at 3.38 and 3 at 3.50 Å) [TlI₆ octahedron, angles 82 to 102°]", "Bi": "6 I (3 at 3.08 and 3 at 3.11 Å) [BiI₆ octahedron, angles 86 to 95°]", "I1": "1 Bi at 3.11 Å, 2 Na at 3.16 and 3.19 Å and 1 Tl at 3.50 Å", "I2": "1 Bi at 3.08 Å, 2 Na at 3.15 and 3.26 Å and 1 Tl at 3.38 Å"}, "lowest_mixture_of_other_formulas": [{"formula": "NaI", "space_group": "Fm-3m", "share_of_atoms": 0.4, "formation_energy_eV_per_atom": -1.472, "structure_is_from": "the Materials Project"}, {"formula": "Tl3BiI6", "space_group": "P2_1/c", "share_of_atoms": 0.333, "formation_energy_eV_per_atom": -0.651, "structure_is_from": "the Materials Project"}, {"formula": "BiI3", "space_group": "R-3", "share_of_atoms": 0.267, "formation_energy_eV_per_atom": -0.513, "structure_is_from": "the Materials Project"}], "energy_above_that_mixture_meV_per_atom": 36}, "notes_on_the_results": {"notes": ["Through its 6 I, Na1 shares a face with 1 Tl, edges with 3 Bi, and corners with 6 Na (Na–I–Na 128 to 144°) and 3 Tl. Through its 6 I, Na2 shares a face with 1 Bi, edges with 3 Tl, and corners with 6 Na (Na–I–Na 128 to 144°) and 3 Bi. Through its 6 I, Tl shares a face with 1 Na, edges with 3 Na, and corners with 3 Na and 6 Bi. Through its 6 I, Bi shares a face with 1 Na, edges with 3 Na, and corners with 3 Na and 6 Tl.", "No moments survive from a start with parallel spins.", "The band gap is indirect, from Γ to the zone-boundary point k = (0, 0.5, 1). The least direct gap lies at Γ. Here k is in the reciprocal axes of the conventional cell."], "on_the_method": {"known_error": "On compounds with a large volume per atom in our tests, it missed measured formation enthalpies by 0.06 eV per atom and volumes by 1.7% on average. Its competing phases and elements may have used any of our builds. Put on one zero, their energies agreed within 0.13 meV per atom in nine of ten, but about one magnetic run in fifty ended in another state."}}, "run_times": {"relaxation_and_ground_state": ["The learned potential PET-MAD, first guess at the structure, which DFT may not use (10 atoms): 12 s on 4 vCPUs (Intel Xeon).", "r²SCAN+rVV10 single point, 2 runs (10 atoms): 13 s (16 k-points) and 29 s (25 k-points, spin-polarised) on 4 vCPUs (Intel Xeon).", "r²SCAN+rVV10 relaxation (10 atoms, 25 k-points, 7 steps): 31 s on 4 vCPUs (Intel Xeon).", "r²SCAN+rVV10 relaxation (10 atoms, 100 k-points, 2 steps): 9 s on 16 vCPUs (Intel Xeon).", "r²SCAN+rVV10 single point with band energies, 2 runs (10 atoms, 25 k-points): 6 s (bands at 35 k-points) and 14 s (bands at 53 k-points) on 16 vCPUs.", "r²SCAN+rVV10+SOC single point with band energies, 2 runs (10 atoms, 16 k-points): 17 s (bands at 10 k-points) and 26 s (with a search for the band edges over many further k-points) on 16 vCPUs (Intel Xeon).", "Together these used 25 vCPU-minutes."]}}